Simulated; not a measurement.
{"formula": "Ag2PdSnF8", "space_group": "P-1", "property": "effective masses", "method": {"name": "r²SCAN without spin–orbit coupling or phonons, as the bare bands' conductivity masses, averaged over each edge's carriers at 300 K", "program": "The DFT code and BoltzTraP2 26.3.1"}, "notes": ["A carrier's mass is the harmonic mean over directions.", "The distance to the next band is the least at one k-point, among the states within 0.1 eV of the edge.", "Spin–orbit coupling on its heavy atoms can change the masses markedly.", "Values are capped at 50 mₑ. A heavier mass is only rough, and the interpolation's noise can make it far too light.", "Coordinates of k are in the reciprocal axes of the conventional cell.", "The remaining notes are on the crystal's structure and ground state.", "r²SCAN puts Cu's and Ag's filled d levels too high, so such a compound's gap is typically 1 to 2 eV too narrow, and can close."], "caution": "Some of these results are doubtful; see the notes after them.", "structure": {"cell": {"a": 4.857, "b": 5.251, "c": 7.202, "alpha": 84.71, "beta": 87.82, "gamma": 85.19}, "sites": [["Ag", "2i", 0.4342, 0.5109, 0.7518], ["Pd", "1a", 0, 0, 0], ["Sn", "1b", 0, 0, 0.5], ["F", "2i", 0.1357, 0.1256, 0.7376], ["F", "2i", 0.1197, 0.2972, 0.3445], ["F", "2i", 0.3076, 0.7352, 1.0121], ["F", "2i", 0.3519, 0.7965, 0.461]], "relaxed_in": "r²SCAN", "starting_structure": "a calculated one from the Alexandria database"}, "values": {"electron_mass_mₑ": 4.3, "electron_masses_by_direction_mₑ": {"at 3° from [1−10]": 1.6, "at 2° from [110]": 12, "at 2° from the normal to the ab plane": "over 50"}, "electron_density_of_states_mass_mₑ": 7.7, "effective_density_of_conduction_states_at_300_K_per_cm3": 5.4e+20, "conduction_bottom_at": "zone-boundary point k = (0.5, 0.5, 0.5)", "distance_to_the_next_conduction_band_eV": 0.52, "hole_mass_mₑ": 4.6, "hole_masses_by_direction_mₑ": {"at 2° from [1−10]": 1.8, "at 4° from c": 13, "at 7° from [110]": "over 50"}, "hole_density_of_states_mass_mₑ": 12, "effective_density_of_valence_states_at_300_K_per_cm3": 1e+21, "valence_top_at": "Γ", "distance_to_the_next_valence_band_eV": 0.3}, "ground_state": {"method": "r²SCAN", "program": "dft", "energy_above_hull_meV_per_atom": 48, "magnetic_order": "none"}, "notes_on_the_results": {"notes": ["The conduction band comes within 0.02 eV of its bottom at the zone-boundary point k = (0.5, 0.5, 0) too.", "Electrons, whose edge lies at the zone-boundary point k = (0.5, 0.5, 0.5): 1.63 mₑ at 3° from [1−10], 12.3 at 2° from [110] and 110 at 2° from the normal to the ab plane, with a harmonic mean of 4.25. Their band comes within 0.02 eV of that edge at the zone-boundary point k = (0.5, 0.5, 0), where the gap counts as direct. Their density-of-states mass, with all bands and valleys, is 7.73 mₑ. At the edge's own wavevector, the next band lies 2.89 eV higher. Among the states within 0.1 eV of the edge, that vertical distance falls to about 0.52 eV.", "The valence band comes within 0.02 eV of its top at the zone-boundary point k = (0.5, 0.5, 0) too.", "Holes, whose edge lies at Γ: 1.76 mₑ at 2° from [1−10], 12.9 at 4° from c and 710 at 7° from [110], with a harmonic mean of 4.64. Their band comes within 0.02 eV of that edge at the zone-boundary point k = (0.5, 0.5, 0), where the gap counts as direct. Their density-of-states mass, with all bands and valleys, is 12.0 mₑ. At the edge's own wavevector, the next band lies 0.45 eV lower. Among the states within 0.1 eV of the edge, that vertical distance falls to about 0.30 eV.", "HSE06 puts the conduction bottom at Γ, so the electrons' masses may differ from these.", "The gap of these bands, 1.33 eV, is well under HSE06's with spin–orbit coupling, 2.95, so their edges may be other states than the real ones, or have other shapes."], "on_the_method": {"known_error": "We have no test on bands as narrow as its electrons' and holes', whose masses depend strongly on the functional, and whose real carriers often hop as small polarons."}}, "run_times": {"this_property": ["r²SCAN single point with band energies, 5 runs (12 atoms, 60 k-points): from 8 s (bands at 146 k-points) to 22 s (bands at 320 k-points) on 16 vCPUs (AMD EPYC), summing to 76 s.", "BoltzTraP2, band interpolation and Boltzmann transport (12 atoms, 4 bands, 681 irreducible k-points): 9 s on 4 vCPUs (Intel Xeon).", "Together these used 21 vCPU-minutes."]}}